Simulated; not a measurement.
{"formula": "Hf2ON2", "space_group": "P2/c", "property": "effective masses", "method": {"name": "r²SCAN without spin–orbit coupling or phonons, as the bare bands' conductivity masses, averaged over each edge's carriers at 300 K", "program": "The DFT code and BoltzTraP2 26.3.1", "known_error": "In our tests against HSE06 with spin–orbit coupling, r²SCAN's mean masses were 8% off for the electrons of 12 semiconductors and 13% off for the holes of nine, which were mostly too light."}, "notes": ["A carrier's mass is the harmonic mean over directions.", "The distance to the next band is the least at one k-point, among the states within 0.1 eV of the edge.", "Coordinates of k are in the reciprocal axes of the conventional cell.", "The remaining notes are on the crystal's structure and ground state.", "The gap in r²SCAN is typically 20 to 30% too narrow, by our tests."], "values": {"electron_mass_mₑ": 1.3, "electron_masses_by_direction_mₑ": {"at 20° from [101]": 1.2, "along b": 1.2, "at 2° from [10−1]": 1.8}, "electron_density_of_states_mass_mₑ": 4.5, "effective_density_of_conduction_states_at_300_K_per_cm3": 2.4e+20, "conduction_bottom_at": "near k = (0.24, 0.29, −0.43)", "distance_to_the_next_conduction_band_eV": 0.06, "hole_mass_mₑ": 1.2, "hole_masses_by_direction_mₑ": {"at 6° from [101]": 0.74, "at 12° from [10−1]": 1.7, "along b": 2.1}, "hole_density_of_states_mass_mₑ": 2.8, "effective_density_of_valence_states_at_300_K_per_cm3": 1.2e+20, "valence_top_at": "near k = (0.14, 0, −0.36)", "distance_to_the_next_valence_band_eV": 0.0}, "structure": {"cell": {"a": 5.797, "b": 5.474, "c": 7.904, "beta": 94.74}, "sites": [["Hf", "4g", 0.2115, 0.0117, 0.1453], ["Hf", "4g", 0.2787, 0.4999, 0.8569], ["O", "4g", 0.3502, 0.3476, 0.6015], ["N", "2e", 0, 0.307, 0.25], ["N", "2f", 0.5, 0.2144, 0.25], ["N", "4g", 0.1528, 0.1526, 0.9003]], "relaxed_in": "r²SCAN", "starting_structure": "a calculated one from the Materials Project"}, "ground_state": {"method": "r²SCAN", "program": "dft", "energy_above_hull_meV_per_atom": 96, "magnetic_order": "none"}, "notes_on_the_results": {"notes": ["The remaining notes are on the crystal's structure and ground state.", "The crystal lies 96 meV per atom above another structure of this formula, one from the Materials Project in space group P1."]}, "run_times": {"this_property": ["r²SCAN single point with band energies, 5 runs (20 atoms, 36 k-points): from 14 s (bands at 66 k-points) to 52 s (bands at 254 k-points) on 16 vCPUs, summing to 2.2 min.", "r²SCAN single point with band energies, 2 runs (20 atoms, 36 k-points): 20 s (bands at 2 k-points) and 28 s (bands at 18 k-points) on 4 vCPUs (Intel Xeon).", "BoltzTraP2, band interpolation and Boltzmann transport (20 atoms, 7 bands, 572 irreducible k-points): 26 s on 4 vCPUs (Intel Xeon).", "Together these used 41 vCPU-minutes."]}}